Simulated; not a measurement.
{"formula": "PbBi6S10", "space_group": "R-3m", "property": "refractive index and optical absorption", "method": {"name": "r²SCAN with spin–orbit coupling, by independent particles, with the shift that would give HSE06's gap without the coupling, and without excitons, local fields or phonons", "program": "dft", "known_error": "In our tests it missed 15 measured gaps of compounds of Tl, Pb or Bi by 0.4 eV on average, mostly too low, and eight refractive indices were 4% too high."}, "notes": ["Each transition is smeared by 0.1 eV, which limits how well an onset is placed.", "Local fields would lower the index and the absorption most for light polarised perpendicular to its layers. In our tests on four layered semiconductors, that index less the one within the layers was 0.2 to 0.6 too high, so a large birefringence may be half the real one, and a small one many times too small or of the wrong sign.", "The remaining notes are on the crystal's structure and ground state.", "The ground state's two gaps alone don't show whether spin–orbit coupling has inverted the bands.", "Without spin–orbit coupling, the gap in r²SCAN+rVV10 of a compound of Pb, Bi or Po can be far wider than the real one, as it is in PbTe and Bi₂Te₃.", "With spin–orbit coupling a gap in r²SCAN+rVV10 is usually too narrow, unless the bands are inverted, so it needn't be nearer the real one than the gap without."], "structure": {"cell": {"a": 4.034, "c": 94.577}, "sites": [["Pb", "3a", 0, 0, 0], ["Bi", "6c", 0, 0, 0.2355], ["Bi", "6c", 0, 0, 0.2947], ["Bi", "6c", 0, 0, 0.4704], ["S", "6c", 0, 0, 0.0536], ["S", "6c", 0, 0, 0.1174], ["S", "6c", 0, 0, 0.1812], ["S", "6c", 0, 0, 0.3523], ["S", "6c", 0, 0, 0.4161]], "relaxed_in": "r²SCAN+rVV10", "starting_structure": "a guess, made by putting other elements into another crystal's structure, and relaxing or resizing it with learned potentials"}, "values": {"refractive_index_at_long_wavelengths": 3.89, "electronic_permittivity": 15.1, "refractive_index_at_589_nm": 4.75, "refractive_index_at_589_nm_by_polarisation": {"across c": 4.96, "along c": 4.3}, "birefringence_at_long_wavelengths": 0.295, "birefringence_at_589_nm": 0.66, "abbe_number": null, "onset_of_direct_absorption_at_1_per_μm_eV": 0.8, "onset_above_band_gap_eV": 0.16, "onset_of_direct_absorption_at_10_per_μm_eV": 1.66, "direct_absorption_at_589_nm_per_μm": 27, "efficiency_of_an_ideal_solar_cell_0.5_μm_thick_by_direct_absorption_percent": 18.1}, "ground_state": {"method": "r²SCAN+rVV10", "program": "dft", "energy_above_hull_meV_per_atom": 31, "magnetic_order": "none"}, "notes_on_the_results": {"notes": ["Every transition is moved up by 0.26 eV, which without the coupling would make the least direct gap 1.22 eV, as in HSE06. The coupling narrows r²SCAN's least direct gap by 0.59 eV, to 0.38 eV, which the shift makes 0.64 eV. It narrows r²SCAN's band gap by 0.59 eV, and the same change turns the 1.22 eV in HSE06 into 0.64 eV.", "Some polarisation reaches 1 per μm at 0.77 eV, and at 1.02 eV all of them do, a spread of 0.24 eV. By axis, it is first reached at 0.77 eV across c and 1.02 eV along c.", "Up to 8 eV, the mean ε₂, smoothed by 0.1 eV, has a peak of 24 at 3.3 eV.", "Light of 589 nm lies above the direct gap, so the index there is the real part of a complex one, which we haven't tested and which can change fast with the wavelength. The mean index doesn't rise from 656 nm to 486, where it is 4.58 and 4.57, so it has no Abbe number.", "Sunlight (AM1.5G) offers 61.2 mA/cm² above the band gap of 0.64 eV, of which a film 500 nm thick on a mirror, with no reflection at its front, absorbs 54.4. With only the radiative loss of a perfect absorber with that gap, a film's efficiency would be 18.1%.", "Without the coupling, by the same functional and shift, absorption would reach 1 per μm at 1.86 eV, which is 0.64 eV above its band gap of 1.22 eV; the spread between polarisations would be 0.09 eV; at 589 nm the absorption would be 5.1 per μm and the index 4.52; a film's efficiency would be 20.2%."]}, "run_times": {"this_property": ["r²SCAN single point, 2 runs (17 atoms): 14 s (49 k-points) and 20 s (100 k-points) on 4 vCPUs (Intel Xeon).", "r²SCAN single point with band energies (17 atoms, 64 k-points, bands at 48 k-points): 13 s on 16 vCPUs (Intel Xeon).", "r²SCAN single point with band energies (17 atoms, 64 k-points, bands at 6 k-points): 16 s on 4 vCPUs (Intel Xeon).", "HSE06 single point with band energies (17 atoms, 49 k-points, bands at 4 k-points): 63 s on 16 vCPUs (Intel Xeon).", "r²SCAN+SOC single point with band energies (17 atoms, 49 k-points, with a search for the band edges over many further k-points): 17 s on 16 vCPUs (Intel Xeon).", "r²SCAN+SOC ground state and band symmetries (17 atoms, 6×6×6 k-mesh): 3.7 min on 16 vCPUs (Intel Xeon).", "r²SCAN+SOC single point with independent-particle optics (17 atoms, 64 k-points, 1,728-point k-mesh for the optics, 326 bands): 20 min on 16 vCPUs (Intel Xeon).", "r²SCAN single point with independent-particle optics (17 atoms, 64 k-points, 1,728-point k-mesh for the optics, 163 bands): 82 s on 16 vCPUs (Intel Xeon).", "r²SCAN single point with independent-particle optics (17 atoms, 100 k-points, 163 bands, k·p interpolation between the k-points): 2.2 min on 4 vCPUs (Intel Xeon).", "Together these used 7.2 vCPU-hours."]}}